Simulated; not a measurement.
{"formula": "K2Te", "space_group": "Fm-3m", "property": "relaxed structure and ground state", "method": {"name": "LDA", "program": "dft", "in_general": "The crystal is relaxed with density functional theory in a plane-wave PAW code, using LDA, the local density approximation, with spin. DFT starts from a learned potential's guess (PET-MAD or PET-OMat) where that lies near the starting structure, and from the starting structure too where the guess goes far. A few collinear magnetic orders are tried wherever a moment survives, and the relaxation keeps the starting symmetry unless such an order lowers it. All this is at 0 K, for perfectly ordered crystals, without zero-point energy, spin–orbit coupling, a Hubbard U or long-range dispersion forces.", "caveats": ["Spin–orbit coupling, which is left out, may narrow this gap. In our tests on 257 tellurides, pooled over methods from PBE and r²SCAN to hybrids and G₀W₀, it took 0.2 eV off the gap in the median, and up to 0.6.", "Its PAW files were made for PBE, and in tests two programs' LDA formation energies typically differed by 0.01 eV per atom, and by 0.02 in oxides."]}, "values": {"volume_Å3_per_atom": 41.49, "density_g_per_cm3": 2.75, "formation_energy_eV_per_atom": -1.044, "band_gap_eV": 2.15, "least_direct_gap_eV": 2.25, "magnetic_order": "none"}, "structure": {"cell": {"a": 7.926}, "sites": [["K", "8c", 0.25, 0.25, 0.25], ["Te", "4a", 0, 0, 0]], "relaxed_in": "LDA", "starting_structure": "a measured one from the Crystallography Open Database", "before_relaxation": {"space_group": "Fm-3m", "cell": {"a": 8.152}, "sites": [["K", "8c", 0.25, 0.25, 0.25], ["Te", "4a", 0, 0, 0]]}}, "measured": ["Measured at an unlisted temperature: a = 8.152 Å (Zintl et al., Zeitschrift für Elektrochemie und angewandte physikalische Chemie 40, 588, 1934; COD 1011377). Cells that old were often given in kX units, and so may be 0.2% too short. The relaxed volume is 8.1% smaller."], "notes_on_the_results": {"notes": ["Relaxed K₂Te: space group Fm-3m, 3 atoms in the primitive cell, 41.49 Å³ per atom, 2.75 g/cm³", "Neighbours: K has 4 Te at 3.43 Å [KTe₄ tetrahedron]. Te has 8 K at 3.43 Å [TeK₈ cube]. The shortest K–K distance is 3.96 Å.", "Formation energy: −1.044 eV per atom, from bcc K (space group Im-3m) and trigonal Te (space group P3_121).", "Magnetism: no moments survive from a start with parallel spins.", "Band gap (LDA): 2.15 eV, indirect, from a point near k = (0.67, 0.67, 0) to Γ. The least direct gap is 2.25 eV, at Γ. Spin–orbit coupling, which is left out, may narrow this gap. In our tests on 257 tellurides, pooled over methods from PBE and r²SCAN to hybrids and G₀W₀, it took 0.2 eV off the gap in the median, and up to 0.6. Here k is in the reciprocal axes of the conventional cell."]}, "run_times": {"this_calculation": ["LDA single point (3 atoms, 4×4×4 k-mesh, spin-polarised): 3 s on 4 vCPUs (AMD EPYC).", "LDA relaxation, 2 runs (3 atoms): 2 s (7×7×7 k-mesh, 2 steps) and 3 s (4×4×4 k-mesh, 5 steps) on 4 vCPUs (AMD EPYC).", "LDA single point with band energies, 2 runs (3 atoms, 4×4×4 k-mesh): 2 s (bands at 11 k-points) and 3 s (bands at 33 k-points) on 4 vCPUs (AMD EPYC).", "Together these used 52 vCPU-seconds."]}}